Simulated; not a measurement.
{"step": "SiH2Cl2* → SiH2Cl* + Cl*", "covered_by": "Si*, 12 in the cell, or 7.6 a nm²", "face": "IrSi(011)", "about": "Part of a network of reactions for the thermal atomic layer deposition of IrSi on itself. The slab was cut from the crystal at rev-vdW-DF2's lattice (a = 5.556, b = 3.295, c = 6.265 Å), and is 7.4 Å thick, with its lowest 50% of atoms held and Si outermost. In rev-vdW-DF2 it had the lowest surface energy, by only 1 to 3%, of 38 endings of 9 low-index faces that aren't polar, each in its smallest cell, at chemical potentials midway between those of the film's equilibria with its two neighbouring solids. In rev-vdW-DF2's tests of this slab with Cl, CO and an adatom, a finer k-mesh than the energies' moved an energy of adsorption by up to 0.03 eV (1.6%), and more held layers by 0.07 eV (4.1%), where the percentages are of those energies' mean size.", "method": "Plane-wave PAW DFT in our DFT code. rev-vdW-DF2 made the structures and vibrations, from starts that learned potentials proposed, and r²SCAN+rVV10, optB88-vdW and RPBE are single points on those structures. optB88-vdW is close kin to rev-vdW-DF2, so their agreement shows little. RPBE has no dispersion, so it binds large fragments too weakly, to the slab and to each other. A star marks what is adsorbed. Energies are electronic, with no zero-point energy unless they say so. PET-MAD ran with D3 dispersion. The slab is Ir48Si48, with its lowest 48 atoms held, in a cell of 1.57 nm² by 27.5 Å, with a dipole correction. Its k-mesh is 2×2 shifted for structures and 2×2 shifted for energies, which are extrapolated from a Gaussian smearing of 0.2 eV. Each energy had a search for lower electronic states. rev-vdW-DF2's also tested for a magnet, and the other methods have spin only where it found one. In a bond or a structure the slab's atoms are marked (s) and the layer's (l), and z is from the slab's highest atom under the layer alone. Atoms count as bonded within 1.22 times the sum of their covalent radii plus 0.1 Å, and hollows of different stacking aren't told apart. Wavenumbers are with the slab held still, so by the reduced mass the stretch of a bond to one of its atoms is too low, by up to about half where that atom is much the lighter. The layer is held still too, so the stretch of a heavy atom's bond to one of its light atoms can be several times too low. The layer serves as the surface. Its atoms stay near their places in the lowest arrangement found in which all touch the slab, and none of the slab's moves by over about 1.8 Å. Each energy is taken against that layer alone. Whatever the equation names is added to the whole layer. Whether such a layer would form, or last at a process's temperature, isn't tested here. Each reactant and product is at its lowest found, in a cell of its own with the whole layer. But SiH2Cl2* was sought by landing the free molecule, so a lower form may lie behind a barrier. A path may pass through such a form, and the values still count from the given one.", "the_layer_alone_in_rev-vdW-DF2": {"copies_by_their_bonds": {"Si to 2 Ir and 1 Si": 8, "Si to 2 Ir": 4}, "contacts_of_bonding_length_between_copies": {"Si–Si": 12}}, "search": "The learned potential PET-MAD began 18 scans and 40 guesses with the bonds half made, and refined the lowest. DFT tried 3 of its lowest paths, and a lower one may exist. Moves between sites are taken to be faster than the step.", "known_errors": ["Against 15 barriers of small molecules on Ru, Rh, Ir and NiAl, derived from measurements (three are those of functionals that match molecular beams, one of them RPBE), the mean absolute error was 0.41 eV (46% of the mean size) in rev-vdW-DF2, 0.50 (55%) in r²SCAN+rVV10, 0.35 (39%) in optB88-vdW and 0.16 (18%) in RPBE. On average rev-vdW-DF2 put the 7 from the gas 0.56 eV (77%) too low, the 5 splittings on the surface 0.29 eV (31%) too low and the 3 recombinations 0.28 eV (22%) too high. In rev-vdW-DF2, 29 differences between them of over 0.2 eV (0.87 on average) were 58% off, and 86% had the right sign. So rev-vdW-DF2 missed our pass mark (0.2 eV and 25%, with differences under 50% off and 85% right in sign). RPBE met it. Trends between faces are barely tested. No measured case had a halogen, a precursor or a large ligand, or was on Mo or a silicide.", "That check is of clean faces. Among spectators only two values were checked, water's binding among O on Ru and CO's barrier to burning among O on Rh (with 0.44 of a layer, against the measured 0.5), and the mean absolute error was 0.18 eV (20% of the mean size) in rev-vdW-DF2, 0.33 (37%) in r²SCAN+rVV10, 0.18 (21%) in optB88-vdW and 0.27 (30%) in RPBE. These are too few for a pass.", "A lower arrangement may exist. A fragment that is no step's reactant has seldom had such a start.", "Of 161 random states and tops on covered faces, a search twice as long from another seed found one lower by over 0.1 eV for 29 (18%), by 1.12 eV at most, and only a higher one for 25. It found one for 1 of the 2 that had none.", "In 14 random cases with no spin in the narrower cells, VASP's r²SCAN+rVV10 gave the saddles' heights over their two ends within 0.008 eV of this program's on average (1.0% of their mean size), and 0.04 eV at worst."], "outcome": "The top is a saddle that was converged on DFT's forces, with a negative curvature along its mode. DFT relaxations from its two sides gave the structures before and after it. Those could stop at 0.05 eV/Å, so either may be a shelf and no true minimum.", "top_above_the_reactants_eV": {"covered": {"rev-vdW-DF2": 0.46, "r²SCAN+rVV10": 0.47, "optB88-vdW": 0.51, "RPBE": 0.61, "range": "0.15 eV, 29% of their mean size (0.05 eV without RPBE)"}, "clean": {"rev-vdW-DF2": 0.02, "r²SCAN+rVV10": 0.03, "optB88-vdW": 0.01, "RPBE": -0.01}}, "top_above_the_free_molecule_eV": {"covered": {"rev-vdW-DF2": 0.02, "r²SCAN+rVV10": 0.01, "optB88-vdW": 0.0, "RPBE": 0.85, "range": "0.85 eV, 386% of their mean size (0.02 eV without RPBE)", "signs": "too near zero to tell"}, "clean": {"rev-vdW-DF2": -0.42, "r²SCAN+rVV10": -0.48, "optB88-vdW": -0.48, "RPBE": 0.23}}, "top_above_the_products_eV": {"covered": {"rev-vdW-DF2": 1.38, "r²SCAN+rVV10": 1.63, "optB88-vdW": 1.46, "RPBE": 1.55, "range": "0.25 eV, 17% of their mean size (0.25 eV without RPBE)"}, "clean": {"rev-vdW-DF2": 1.79, "r²SCAN+rVV10": 2.09, "optB88-vdW": 1.6, "RPBE": 1.55}}, "reaction_energy_eV": {"covered": {"rev-vdW-DF2": -0.92, "r²SCAN+rVV10": -1.16, "optB88-vdW": -0.95, "RPBE": -0.94, "range": "0.24 eV, 24% of their mean size (0.24 eV without RPBE)", "signs": "agree"}, "clean": {"rev-vdW-DF2": -1.77, "r²SCAN+rVV10": -2.05, "optB88-vdW": -1.59, "RPBE": -1.56}}, "rise_of_the_top_from_the_clean_face_eV": {"rev-vdW-DF2": 0.44, "r²SCAN+rVV10": 0.49, "optB88-vdW": 0.48, "RPBE": 0.62, "range": "0.18 eV, 35% of their mean size (0.05 eV without RPBE)", "signs": "agree"}, "rates": {"about": "By transition-state theory, at kT/h over the highest in free energy of the top and the two sides, with no tunnelling, diffusion or count of equivalent paths. Where two fragments meet, a constant is per site, and is to be multiplied by both coverages. The adsorbate's atoms vibrate harmonically on a rigid slab, with imaginary modes and those under 50 cm⁻¹ raised to that, which understates the entropy of what is loosely bound. They leave out the layer's own vibrations and the entropy of its arrangements.", "°C": [200, 300, 400], "forward": {"rev-vdW-DF2_zero_point_change_to_the_top_eV": -0.03, "rev-vdW-DF2_prefactor_over_the_top_at_300_°C_per_s": "4.4e+11", "log10_rate_constant_per_s": {"rev-vdW-DF2": [7.1, 7.9, 8.5], "r²SCAN+rVV10": [6.9, 7.8, 8.4], "optB88-vdW": [6.6, 7.5, 8.1], "RPBE": [5.4, 6.5, 7.3], "range": [1.7, 1.4, 1.2], "range_without_RPBE": [0.5, 0.4, 0.4]}}, "backward": {"rev-vdW-DF2_zero_point_change_to_the_top_eV": -0.02, "rev-vdW-DF2_prefactor_over_the_top_at_300_°C_per_s": "1.7e+12", "log10_rate_constant_per_s": {"rev-vdW-DF2": [-2.3, 0.3, 2.1], "r²SCAN+rVV10": [-5.0, -2.0, 0.2], "optB88-vdW": [-3.1, -0.4, 1.5], "RPBE": [-4.1, -1.3, 0.7], "range": [2.7, 2.3, 1.9], "range_without_RPBE": [2.7, 2.3, 1.9]}}, "from_the_gas": {"about": "Of an ideal gas that is trapped at every collision, and then either leaves or takes this step, on 15 sites a nm².", "collisions_per_site_and_s_at_10_Pa": [8000.0, 7300.0, 6700.0], "log10_chance_per_collision": {"rev-vdW-DF2": [-4.5, -4.3, -4.2], "r²SCAN+rVV10": [-4.5, -4.3, -4.1], "optB88-vdW": [-4.3, -4.1, -4.0], "RPBE": [-13.4, -11.7, -10.4], "range": [9.1, 7.6, 6.4], "range_without_RPBE": [0.2, 0.2, 0.2]}}}, "in_rev-vdW-DF2": {"apart": {"SiH2Cl2*": "no bond to the slab", "Cl*": "Cl to 1 Si", "SiH2Cl*": "Si to 1 Si"}, "along_the_path": {"before": {"eV_against_the_top_on_the_structures_mesh": -0.42, "parting_Cl1–Si2_Å": 2.07, "bonded": "no bond to the slab"}, "top": {"eV_against_the_top_on_the_structures_mesh": 0.0, "parting_Cl1–Si2_Å": 2.3, "bonded": "Cl to 1 Si; Si to 1 Si"}, "after": {"eV_against_the_top_on_the_structures_mesh": -1.13, "parting_Cl1–Si2_Å": 3.48, "bonded": "Cl to 1 Si; Si to 1 Si"}}, "at_the_top": {"bonds_to_the_slab_Å": {"Cl1–Si(s)": [2.5], "Si2–Si(l)": [2.59]}, "own_bonds_Å": {"Cl1–Si2": 2.3, "Si2–H3": 1.49, "Si2–H4": 1.49, "Si2–Cl5": 2.13}, "bader_charge_e": -0.26, "bader_charges_e": {"Cl1": -0.69, "Si2": 2.4, "H3": -0.62, "H4": -0.62, "Cl5": -0.73}, "work_function_eV": {"the_layer_alone": 4.72, "with_it": 5.16}, "wavenumbers_cm-1": "119i 24 54 89 121 160 214 228 391 428 714 801 847 2096 2150", "structure_Å": "Cl1 0.00 0.00 2.37; Si2 0.83 -1.88 3.41; H3 -0.15 -2.99 3.38; H4 2.27 -2.11 3.76; Cl5 0.28 -0.97 5.26; Si(s) -0.26 0.25 -0.10; Si(l) 1.43 -2.64 1.01"}}, "notes": ["SiH2Cl2* is taken as it lands from the gas, with no full bond from its Si to the slab. A form with one may be much lower, and may be the one in which it lands on another face.", "The clean face's top is no saddle.", "The two faces' tops are bound in unlike ways, so their difference includes a change of path.", "In RPBE the reactant lies above the free molecule at this structure, so barriers and rates from that state mean little there."], "doubts": ["Some of these results are doubtful; see the notes after them."], "notes_on_the_results": {"doubts": ["In rev-vdW-DF2 1 of 5 starts of SiH2Cl2* on the clean face didn't stay as they were. The lowest of those became SiHCl* + Cl* + H*, 1.90 eV below the given state, which may be short-lived.", "Cl* moves an atom of the slab or the layer by 0.82 Å, so it doesn't simply lie on the face as that was cut."]}, "run_times": ["a search for a fragment's layers with the learned potential PET-MAD (132 atoms): 5,184 s on 16 vCPUs (AMD EPYC).", "anneals by molecular dynamics, and relaxations with a learned potential, and not DFT (108 atoms): 85 s on one shared H100.", "relaxations with a learned potential, and not DFT (108 atoms): 2 s on one shared H100.", "rev-vdW-DF2 relaxation of a slab in our DFT code, 4 runs (108 atoms): 117 to 162 s each on 16 vCPUs (AMD EPYC).", "rev-vdW-DF2 single point on a slab in our DFT code, with a search for lower electronic states, 4 runs (108 to 113 atoms): 28 to 1,047 s each on 16 vCPUs (AMD EPYC, Intel Xeon).", "a search for a fragment's poses with the learned potential PET-MAD (113 atoms): 776 s on 16 vCPUs (AMD EPYC).", "a search for a step's saddles with the learned potential PET-MAD (113 atoms): 1,170 s on 16 vCPUs (AMD EPYC).", "rev-vdW-DF2 search for a saddle and its ends in our DFT code, with the learned potential PET-MAD choosing the steps (113 atoms): 2,467 s on 16 vCPUs (Intel Xeon).", "r²SCAN+rVV10 single point on a slab in our DFT code, with a search for lower electronic states, 2 runs (108 to 113 atoms): 169 to 547 s each on 16 vCPUs (AMD EPYC, Intel Xeon).", "optB88-vdW single point on a slab in our DFT code, with a search for lower electronic states, 2 runs (108 to 113 atoms): 51 to 82 s each on 16 vCPUs (AMD EPYC, Intel Xeon).", "RPBE single point on a slab in our DFT code, with a search for lower electronic states, 2 runs (108 to 113 atoms): 29 to 42 s each on 16 vCPUs (AMD EPYC).", "rev-vdW-DF2 force constants of an adsorbate by finite differences in our DFT code (113 atoms): 727 s on 16 vCPUs (AMD EPYC)."]}